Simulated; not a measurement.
{"formula": "Hf3CrAl3Ge2", "space_group": "P-62m", "property": "orbital make-up of the electronic states", "method": {"name": "r²SCAN, with Löwdin's projections of the states", "program": "our DFT code", "known_error": "In our tests on 61 crystals, our DFT code and VASP agreed within 0.05 eV on a centre and 1 point on a share nine times in ten, but another choice of orbitals often changes a share by 10 to 60% of itself, and typically moves a centre by 0.1 eV, or by 0.3 for an early metal's d and 0.7 for a metal's p."}, "notes": ["Our DFT code projects the states on free atoms' orbitals, made orthogonal by Löwdin's method, and our own script averages over energy, so counts and shares are approximate.", "A shell's centre is the mean energy of the middle 80% of its filled states, over all its element's atoms, and its marks are the means around their 10% and 90% points. Its count includes its share of the bonds, so a formally empty shell has one too.", "Energies are from the Fermi level, and states are counted down to −17 eV. A shell may have gaps between its marks, so its centre is a mean and needn't be a level. Weight in a distant band can pull a mark far out, and the centre too.", "Densities of states are of both spins, and are converged to about 5%, except beside narrow peaks and in dips. Those at the Fermi level are averaged over about 0.1 eV, so beside a steep edge they take in its tail.", "The rest of the states lies in shells that aren't named, such as most elements' outer s, or in no orbital, as between the atoms. Most metals' empty p shells aren't projected on, so their neighbours' counts and shares take in part of that weight.", "These states are calculated without spin–orbit coupling, which would split Hf 5d.", "The remaining notes are on the crystal's structure and ground state.", "r²SCAN puts the magnetic metals Cr, Fe and Co too low in energy beside many of their compounds, so one that has been made can seem unstable, most of all where that element is among its competing phases.", "r²SCAN can give a metal moments that are too large, or that the real one lacks, and can choose the wrong order."], "structure": {"cell": {"a": 6.605, "c": 4.033}, "sites": [["Hf", "3f", 0.42, 0, 0], ["Cr", "1a", 0, 0, 0], ["Al", "3g", 0.7648, 0, 0.5], ["Ge", "2d", "1/3", "2/3", 0.5]], "relaxed_in": "r²SCAN", "starting_structure": "a calculated one from the Alexandria database"}, "values": {"filled_shells": {"Hf 5d": {"electrons_per_atom": 3.1, "centre_eV": -2.84, "lower_mark_eV": -7.1, "upper_mark_eV": -0.6}, "Cr 3d": {"electrons_per_atom": 5.3, "centre_eV": -1.97, "lower_mark_eV": -3.9, "upper_mark_eV": -0.8}, "Al 3p": {"electrons_per_atom": 2.2, "centre_eV": -4.18, "lower_mark_eV": -9.3, "upper_mark_eV": -1.3}, "Ge 4s": {"electrons_per_atom": 1.2, "centre_eV": -10.12, "lower_mark_eV": -11.7, "upper_mark_eV": -5.2}, "Ge 4p": {"electrons_per_atom": 3.1, "centre_eV": -4.22, "lower_mark_eV": -7.1, "upper_mark_eV": -1.8}}, "states_at_the_fermi_level_per_eV_per_atom": 0.68, "mean_states_per_eV_per_atom_in_ranges_from_the_fermi_level": {"−1.5 to 0 eV": 0.44, "−0.3 to 0 eV": 0.37, "0 to 0.3 eV": 0.62, "0 to 1.5 eV": 0.64}, "shares_at_the_fermi_level_percent": {"Hf 5d": 63, "Cr 3d": 17, "Al 3p": 7, "Ge 4p": 5, "the rest": 8}, "states_at_the_fermi_level_per_eV_per_atom_of_its_element": {"Hf 5d": 1.29, "Cr 3d": 1.01, "Al 3p": 0.14, "Ge 4s": 0.009, "Ge 4p": 0.14}}, "ground_state": {"method": "r²SCAN", "program": "our DFT code", "energy_above_hull_meV_per_atom": 103, "magnetic_order": "antiferromagnetic"}, "notes_on_the_results": {"notes": ["Within 1.5 eV of the Fermi level the density of states, per eV and atom and averaged over about 0.1 eV, is highest (0.78) at +0.80 eV. Within 1.5 eV of the Fermi level it is lowest (0.12) at −0.40 eV."]}, "run_times": {"this_property": ["Our DFT code, r²SCAN single point with density of states (18 atoms, 180 k-points, 1,152-point k-mesh for the density of states, spin-polarised): 77 s on 16 vCPUs (AMD EPYC)."]}}